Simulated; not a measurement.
{"material": "Al0.83Sc0.17N with Ga on 50% of the cation sites, stress-free", "wanted": "its permittivity, stiffness and piezoelectric constants", "series": ["Wurtzites with 24 Ga on cation sites, in a cell of 48 formula units, stress-free: the host changes", "Al0.83Sc0.17N with n Ga on cation sites, in a cell of 48 formula units, stress-free: the number n changes"], "method": "Plane-wave PAW DFT in our DFT code, at 0 K, in a neutral periodic cell of 48 formula units, Ga24Al16Sc8N48, with a smooth cutoff centred at 570 eV (510 in HSE06). Structures were searched with the learned potential PET-MAD, and relaxed on the forces of r²SCAN+rVV10. The cations are in one fixed quasi-random arrangement. The cell's a and c are relaxed, and it keeps its hexagonal shape. Values in r²SCAN, PBEsol, LDA and HSE06 are each relaxed again in that functional, on its own lattice. Gaps are between the last filled and the first empty level on four k-points that include Γ, after a search for lower electronic states. Optical permittivities and Born charges are by perturbation theory, on k-points that our DFT code refines. The ions' harmonic response, the stiffness and the Berry phases are by finite differences on the k-point (¼, ¼, ¼), and in HSE06 on those four points.", "definitions": "Permittivities are relative and at fixed strain, stiffnesses are at fixed field, and piezoelectric constants are the proper ones. All are those of one domain, with no part from moving walls, hopping defects or a change of phase. Axis 3 is c, from a cation to the anion that it bonds along c, and the tensors are averaged about it. d33f = e33/C33 and e31f = e31 − e33·C13/C33 are a clamped film's, kt² = e33²/(e33² + ε₀·ε33·C33), and the sound speed is the longitudinal one at open circuit. The effective polar frequency is that at which one vibration with all the Born charges' strength would give the ions' part of the permittivity. The shifts are means along axis 3, for a field or a strain along it, and linearity is tested only there. Coordinations are Hoppe's effective ones.", "known_errors": ["Mean errors of r²SCAN+rVV10 against measurements at room temperature, with marks that were set beforehand: undoped wurtzites' stiffness, 5% on 15 values (mark 10%); undoped wurtzites' piezoelectric constants, 17% on 6 values (mark 20%); undoped wurtzites' static permittivity, 8% on 5 values (mark 15%); AlScN's stiffness, 5% on 14 values (mark 10%) and 8% on 6 changes with doping (mark 50%); AlScN's piezoelectric constants e, 10% on 11 values (mark 20%) and 22% on 2 changes with doping (mark 50%); AlScN's piezoelectric constants d, 13% on 7 values (mark 30%); d33 in wurtzite alloys other than AlScN, 57% on 4 values (mark 30%), which misses; their gain in d33, 37% on 6 changes with doping (mark 50%); AlN alloys' coupling, 36% on 7 values (mark 30%) and 65% on 2 changes with doping (mark 50%), which misses; AlN alloys' sound speed, 6% on 5 values (mark 7%) and 20% on 3 changes with doping (mark 50%); AlN alloys' static permittivity, 19% on 8 values (mark 20%); wurtzites' optical permittivity, 12% on 11 values (mark 10%) and 37% on 5 changes with doping (mark 50%), which misses.", "For AlN and its alloys alone, the sizes were off by these amounts: static permittivity −35 to +15% (9 values); constants e −13 to +24% (14 values); constants d −22 to +28% (9 values); coupling −4 to +94% (7 values); stiffness −16 to +14% (19 values); optical permittivity −6 to −3% (3 values).", "Most alloys' measured values are films' or resonators', and laboratories differ by up to about half, so that error may not all be the method's. Strained films, GaN's piezoelectric constants and hosts other than AlN, GaN and ZnO weren't checked against measurements.", "Against denser k-meshes, in three alloys, the semilocal permittivities, stiffnesses and e33 moved by 0.2% at most, and the shears' e by under 2%.", "In 8 polar cells VASP, along our DFT code's patterns of shifts, differed on average by 12.6% in the ions' part of ε33, 1.2% in e33 and 0.3% in C33.", "In 12 nitride alloys, the standard deviation between two or three quasi-random arrangements was 0 to 8% in e33, 1 to 12% in d33f and 0 to 5% in ε33."], "phases": {"wurtzite": {"static_permittivity_33": {"r²SCAN+rVV10": 11.22, "r²SCAN": 11.28, "PBEsol": 11.88, "LDA": 11.53, "HSE06": 11.02}, "static_permittivity_11": {"r²SCAN+rVV10": 9.52, "r²SCAN": 9.57, "PBEsol": 10.08, "LDA": 9.8, "HSE06": 9.29}, "optical_permittivity_33": {"r²SCAN+rVV10": 5.33, "r²SCAN": 5.31, "PBEsol": 5.8, "LDA": 5.68, "HSE06": 5.06}, "optical_permittivity_11": {"r²SCAN+rVV10": 5.17, "r²SCAN": 5.15, "PBEsol": 5.6, "LDA": 5.5, "HSE06": 4.91}, "e33_C_per_m2": {"r²SCAN+rVV10": 1.42, "r²SCAN": 1.35, "PBEsol": 1.42, "LDA": 1.5, "HSE06": 1.41}, "e31_C_per_m2": {"r²SCAN+rVV10": -0.57, "r²SCAN": -0.54, "PBEsol": -0.57, "LDA": -0.6, "HSE06": -0.55}, "e15_C_per_m2": {"r²SCAN+rVV10": -0.31, "r²SCAN": -0.28, "PBEsol": -0.31, "LDA": -0.33, "HSE06": -0.29}, "d33_pm_per_V": {"r²SCAN+rVV10": 6.8, "r²SCAN": 6.4, "PBEsol": 7.4, "LDA": 7.5, "HSE06": 6.7}, "d31_pm_per_V": {"r²SCAN+rVV10": -2.9, "r²SCAN": -2.7, "PBEsol": -3.2, "LDA": -3.2, "HSE06": -2.8}, "d15_pm_per_V": {"r²SCAN+rVV10": -3.3, "r²SCAN": -3.1, "PBEsol": -3.6, "LDA": -3.7, "HSE06": -3.1}, "d33f_pm_per_V": {"r²SCAN+rVV10": 4.59, "r²SCAN": 4.38, "PBEsol": 4.88, "LDA": 4.92, "HSE06": 4.54}, "e31f_C_per_m2": {"r²SCAN+rVV10": -1.12, "r²SCAN": -1.04, "PBEsol": -1.13, "LDA": -1.21, "HSE06": -1.08}, "thickness_coupling_kt2_percent": {"r²SCAN+rVV10": 6.2, "r²SCAN": 5.6, "PBEsol": 6.2, "LDA": 6.7, "HSE06": 6.1}, "C33_GPa": {"r²SCAN+rVV10": 309, "r²SCAN": 309, "PBEsol": 291, "LDA": 305, "HSE06": 310}, "C11_GPa": {"r²SCAN+rVV10": 331, "r²SCAN": 329, "PBEsol": 311, "LDA": 328, "HSE06": 334}, "C12_GPa": {"r²SCAN+rVV10": 142, "r²SCAN": 138, "PBEsol": 136, "LDA": 146, "HSE06": 140}, "C13_GPa": {"r²SCAN+rVV10": 119, "r²SCAN": 115, "PBEsol": 115, "LDA": 124, "HSE06": 117}, "C44_GPa": {"r²SCAN+rVV10": 93, "r²SCAN": 93, "PBEsol": 86, "LDA": 89, "HSE06": 95}, "sound_speed_along_c_km_per_s": {"r²SCAN+rVV10": 8.34, "r²SCAN": 8.33, "PBEsol": 8.1, "LDA": 8.22, "HSE06": 8.36}, "gap_eV": {"r²SCAN+rVV10": 3.38, "r²SCAN": 3.38, "PBEsol": 2.86, "LDA": 3.09, "HSE06": 4.17}, "lattice_constants_A": {"r²SCAN+rVV10": [3.21, 5.13], "r²SCAN": [3.215, 5.141], "PBEsol": [3.214, 5.136], "LDA": [3.186, 5.091], "HSE06": [3.215, 5.131]}, "what_explains_them_in_r²SCAN+rVV10": {"c_over_a": 1.598, "mean_u": 0.382, "least_and_most_buckling_of_a_column_A": [0.42, 0.69], "volume_per_cation_site_A3": 22.89, "density_g_per_cm3": 4.742, "by_element": {"Ga": {"coordination": 4.0, "bond_A": 1.951, "bader_charge_e": 1.65, "born_charge_11_33_e": [2.64, 2.75], "shift_against_N_pm_per_MV_per_cm": 0.25, "shift_against_N_pm_per_percent_of_strain": 0.84}, "Al": {"coordination": 4.0, "bond_A": 1.899, "bader_charge_e": 2.5, "born_charge_11_33_e": [2.61, 2.74], "shift_against_N_pm_per_MV_per_cm": 0.22, "shift_against_N_pm_per_percent_of_strain": 0.83}, "Sc": {"coordination": 4.0, "bond_A": 2.068, "bader_charge_e": 1.89, "born_charge_11_33_e": [3.02, 3.24], "shift_against_N_pm_per_MV_per_cm": 0.37, "shift_against_N_pm_per_percent_of_strain": 2.29}, "N": {"coordination": 3.9, "bond_A": 1.944, "bader_charge_e": -1.97, "born_charge_11_33_e": [-2.69, -2.83]}}, "largest_shear_stress_that_the_held_shape_leaves_GPa": 0.2, "effective_polar_frequency_11_33_per_cm": [583, 526], "ions'_part_of_the_permittivity_33": {"linear": 5.89, "between fields of ±1 MV/cm": 5.88}, "with_the_ions_clamped": {"e33_C_per_m2": -0.75, "C33_GPa": 415}, "ions'_part_of_e33_C_per_m2": {"linear": 2.17, "between strains of ±0.5%": 2.17}}}}, "changes": {"from": "AlN with Sc on 16.7% of the cation sites, stress-free", "the wurtzite phase's static permittivity along c": {"r²SCAN+rVV10": 0.3, "r²SCAN": 0.34, "PBEsol": 0.22, "LDA": 0.12, "HSE06": 0.16, "methods_agree_on_the_sign": "yes"}, "the wurtzite phase's e33, in C/m²": {"r²SCAN+rVV10": -0.57, "r²SCAN": -0.57, "PBEsol": -0.66, "LDA": -0.68, "HSE06": -0.6, "methods_agree_on_the_sign": "yes"}, "the wurtzite phase's d33 with its plane clamped, in pm/V": {"r²SCAN+rVV10": -2.39, "r²SCAN": -2.33, "PBEsol": -3.11, "LDA": -3.18, "HSE06": -2.57, "methods_agree_on_the_sign": "yes"}, "the wurtzite phase's thickness coupling kt², in %": {"r²SCAN+rVV10": -6.4, "r²SCAN": -6.2, "PBEsol": -7.6, "LDA": -8.2, "HSE06": -6.8, "methods_agree_on_the_sign": "yes"}, "the wurtzite phase's C33, in GPa": {"r²SCAN+rVV10": 24, "r²SCAN": 22, "PBEsol": 31, "LDA": 36, "HSE06": 27, "methods_agree_on_the_sign": "yes"}}, "r²SCAN+rVV10_structure_of_the_wurtzite_phase": {"cell_A": [[9.629, 0.0, 0.0], [0.0, 11.119, 0.0], [0.0, 0.0, 10.26]], "fractional_positions": {"Ga": "0.0028 0.9981 0.0007; 0.1660 0.2490 0.0010; 0.9983 0.9990 0.5008; 0.1624 0.2498 0.5002; 0.9994 0.1654 0.7505; 0.1648 0.4126 0.7541; 0.0037 0.6706 0.2490; 0.9989 0.5004 0.5020; 0.0001 0.6689 0.7514; 0.3299 0.1686 0.2463; 0.5008 0.4073 0.2508; 0.5027 0.2450 0.4998; 0.5002 0.9221 0.2502; 0.4977 0.9187 0.7511; 0.8338 0.2503 0.0020; 0.6710 0.9985 0.5028; 0.8336 0.2495 0.5005; 0.6681 0.1659 0.7505; 0.8383 0.4180 0.7548; 0.6633 0.5005 0.9988; 0.8373 0.9195 0.2502; 0.6719 0.5015 0.5048; 0.8346 0.7496 0.5031; 0.6716 0.6720 0.7532", "Al": "0.9992 0.1636 0.2503; 0.1631 0.4118 0.2471; 0.0061 0.5038 0.9998; 0.1635 0.7528 0.0009; 0.1613 0.9198 0.2476; 0.1619 0.7548 0.4997; 0.1618 0.9193 0.7527; 0.3290 0.9985 0.9999; 0.4976 0.2504 0.0029; 0.3310 0.1616 0.7543; 0.3311 0.4960 0.0079; 0.4971 0.7514 0.9997; 0.5039 0.7525 0.5028; 0.6676 0.1628 0.2514; 0.8404 0.7498 0.9975; 0.8391 0.9156 0.7503", "Sc": "0.3313 0.9995 0.4957; 0.5013 0.4106 0.7483; 0.3294 0.6706 0.2402; 0.3300 0.4991 0.4888; 0.3295 0.6700 0.7502; 0.6672 0.9993 0.9933; 0.8374 0.4143 0.2441; 0.6689 0.6713 0.2459", "N": "0.0034 0.0042 0.1911; 0.1582 0.2494 0.1911; 0.9984 0.1641 0.4368; 0.1523 0.4108 0.4306; 0.9993 0.9988 0.6924; 0.1695 0.2457 0.6928; 0.9992 0.1657 0.9400; 0.1671 0.4182 0.9447; 0.0150 0.5059 0.1830; 0.1574 0.7635 0.1830; 0.0031 0.6673 0.4412; 0.1554 0.9114 0.4315; 0.0030 0.5009 0.6929; 0.1560 0.7619 0.6850; 0.0033 0.6661 0.9423; 0.1692 0.9148 0.9384; 0.3265 0.0001 0.1892; 0.5044 0.2415 0.1879; 0.3315 0.1763 0.4349; 0.5126 0.4108 0.4431; 0.3251 0.0000 0.6989; 0.4947 0.2325 0.6888; 0.3359 0.1640 0.9418; 0.4922 0.4144 0.9508; 0.3296 0.4853 0.1956; 0.5001 0.7624 0.1809; 0.3328 0.6827 0.4481; 0.5106 0.9115 0.4409; 0.3253 0.4960 0.6889; 0.5085 0.7550 0.6872; 0.3306 0.6632 0.9604; 0.4856 0.9113 0.9407; 0.6682 0.0030 0.1951; 0.8332 0.2352 0.1919; 0.6689 0.1637 0.4376; 0.8342 0.4170 0.4460; 0.6736 0.9971 0.6979; 0.8339 0.2514 0.6914; 0.6622 0.1796 0.9392; 0.8401 0.4210 0.9483; 0.6577 0.4959 0.1867; 0.8448 0.7567 0.1811; 0.6643 0.6681 0.4489; 0.8344 0.9150 0.4409; 0.6770 0.5058 0.6956; 0.8364 0.7547 0.6929; 0.6673 0.6728 0.9468; 0.8446 0.9085 0.9337"}}, "run_times": ["one phase's search with PET-MAD, and its r²SCAN+rVV10 relaxations in our DFT code, 2 runs (96 atoms): 110 to 186 s each on 8 vCPUs (AMD EPYC).", "r²SCAN+rVV10 relaxations and responses to fields and strains, for 1 phase, in our DFT code (96 atoms): 1,228 s on 16 vCPUs (AMD EPYC).", "the phases relaxed again in r²SCAN, in our DFT code, with steps from PET-MAD (96 atoms): 51 s on 8 vCPUs (AMD EPYC).", "r²SCAN relaxations and responses to fields and strains, for 1 phase, in our DFT code (96 atoms): 606 s on 16 vCPUs (AMD EPYC).", "the phases relaxed again in PBEsol, in our DFT code, with steps from PET-MAD (96 atoms): 52 s on 8 vCPUs (AMD EPYC).", "PBEsol relaxations and responses to fields and strains, for 1 phase, in our DFT code (96 atoms): 561 s on 16 vCPUs (AMD EPYC).", "the phases relaxed again in LDA, in our DFT code, with steps from PET-MAD (96 atoms): 47 s on 8 vCPUs (AMD EPYC).", "LDA relaxations and responses to fields and strains, for 1 phase, in our DFT code (96 atoms): 463 s on 16 vCPUs (AMD EPYC).", "HSE06 relaxations and responses to fields and strains, for 1 phase, in our DFT code (96 atoms): 168 s on one H200."]}